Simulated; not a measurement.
{"formula": "CaNiRuGa2", "space_group": "I-4m2", "property": "relaxed structure and formation energy", "method": {"name": "r²SCAN", "program": "dft", "known_error": "On alloys and other crystals with few anions or none in our tests, it missed measured formation enthalpies by 0.05 eV per atom and volumes by 1.5% on average. Its competing phases and elements may have used any of our builds. Put on one zero, their energies agreed within 0.13 meV per atom in nine of ten, but about one magnetic run in fifty ended in another state."}, "notes": ["A learned potential took the relaxation's first steps, and DFT finished it. No distortion of lower symmetry was looked for, except any that an order of spins or orbitals brings, so the crystal may be unstable against one.", "The hull is built from a list of measured and predicted phases of these elements, in the same method. Most of those were relaxed by a learned potential and then loosely by DFT, which in a few left the potential's cell as it was.", "In our tests the cohesive energies of 22 transition metals missed by 0.4 eV per atom on average, and a compound carries its elements' errors in proportion.", "The states at the Fermi level are averaged over about 0.1 eV.", "Our list of phases has no other structure of this formula, so none was compared."], "values": {"formation_energy_eV_per_atom": -0.429, "energy_above_hull_meV_per_atom": 21, "cohesive_energy_eV_per_atom": 4.17, "band_gap_eV": 0.0, "states_at_fermi_level_per_eV_per_atom": 0.25, "unenhanced_sommerfeld_coefficient_mJ_per_K2_per_mol_of_atoms": 0.6, "density_g_per_cm3": 6.45, "volume_Å3_per_atom": 17.47, "magnetic_order": "none", "dimensions_of_bonding": 3, "is_polar": false, "nearest_neighbours_Å": {"Ni–Ga": 2.4, "Ru–Ga": 2.4, "Ca–Ga": 3.23}, "neighbours": {"Ca": "8 Ga at 3.23 Å, 4 Ni at 3.27 Å and 4 Ru at 3.27 Å", "Ni": "4 Ga at 2.40 Å, 4 Ru at 2.95 Å and 4 Ca at 3.27 Å [distorted cuboctahedron]", "Ru": "4 Ga at 2.40 Å, 4 Ni at 2.95 Å and 4 Ca at 3.27 Å", "Ga": "2 Ni at 2.40 Å, 2 Ru at 2.40 Å, 1 Ga at 2.65 Å and 4 Ca at 3.23 Å"}, "lowest_mixture_of_other_formulas": [{"formula": "Ca3Ni4Ga4", "space_group": "I-43m", "share_of_atoms": 0.55, "formation_energy_eV_per_atom": -0.508, "structure_is_from": "the Materials Project"}, {"formula": "Ca2Ru5Ga9", "space_group": "I4/mmm", "share_of_atoms": 0.32, "formation_energy_eV_per_atom": -0.472, "structure_is_by_analogy": true}, {"formula": "Ru", "share_of_atoms": 0.09}, {"formula": "CaRuGa2", "space_group": "Pnma", "share_of_atoms": 0.04, "formation_energy_eV_per_atom": -0.491, "structure_is_by_analogy": true}], "energy_above_that_mixture_meV_per_atom": 21}, "structure": {"cell": {"a": 4.165, "c": 10.066}, "sites": [["Ca", "2a", 0, 0, 0], ["Ni", "2c", 0, 0.5, 0.25], ["Ru", "2d", 0, 0.5, 0.75], ["Ga", "4e", 0, 0, 0.3683]], "relaxed_in": "r²SCAN", "before_relaxation": {"source": "a calculated one from the Alexandria database", "space_group": "I-4m2", "cell": {"a": 4.203, "c": 10.168}, "sites": [["Ca", "2a", 0, 0, 0], ["Ni", "2c", 0, 0.5, 0.25], ["Ru", "2d", 0, 0.5, 0.75], ["Ga", "4e", 0, 0, 0.3696]]}}, "notes_on_the_results": {"notes": ["The formation energy is relative to fcc Ca, ferromagnetic fcc Ni, hcp Ru and α-Ga.", "No lower state came from starting with parallel or opposed spins.", "Its electrons could fill whole bands, but these overlap the next by at least 0.93 eV."]}, "run_times": {"relaxation_and_ground_state": ["The learned potential PET-OMat, first guess at the structure, which DFT may not use (5 atoms): 9 s on 4 vCPUs (Intel Xeon).", "r²SCAN single point, 11 runs: from 6 s (5 atoms, 400 k-points, light settings) to 49 s (10 atoms, 216 k-points, spin-polarised, light settings) on 4 vCPUs, summing to 2.5 min.", "r²SCAN single point (10 atoms, 256 k-points, spin-polarised, light settings): 14 s on 16 vCPUs (AMD EPYC).", "r²SCAN relaxation (5 atoms, 512 k-points, 4 steps): 15 s on 4 vCPUs (AMD EPYC).", "r²SCAN single point with band energies (5 atoms, 512 k-points, bands at 210 k-points): 27 s on 4 vCPUs (Intel Xeon).", "Together these used 17 vCPU-minutes."]}}